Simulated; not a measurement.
{"formula": "Zr6O", "space_group": "P-31m", "property": "surface energy and work function", "of": {"face": "(2 -1 -1 1)", "termination": "3 Zr, with O at 0.20 Å beneath it as cut"}, "method": {"name": "r²SCAN on a slab", "program": "dft", "known_error": "In our r²SCAN tests, work functions were 0.2 eV too low on average and up to 0.7 (37 faces of 16 crystals), and five elements' mean surface energies within 21% of measurement; compounds' are untested."}, "notes": ["The surface stress is rough: in our test on one face of a metal, it went from 0.8 to 1.9 N/m with the mesh and the thickness.", "The cut breaks 36.4 Zr–Zr (3.16 to 3.28 Å) and 3.5 Zr–O (2.28 Å) bonds per nm², for the two new faces together.", "The slab is bare and stoichiometric. A learned potential (PET-OMat) chose its cut and starting positions, from which r²SCAN relaxed it. A reconstruction may have been missed, and no other thickness was tried."], "caution": "The crystal's structure or ground state is in some doubt; see the notes after the results.", "values": {"surface_energy_J_per_m2": 1.74, "work_function_eV": 3.66, "tensile_surface_stress_averaged_over_directions_N_per_m": 1.7, "outer_atoms_move_out_from_slab_middle_A": {"Zr": -0.12}}, "structure": {"cell": {"a": 5.649, "c": 5.183}, "sites": [["Zr", "6k", 0.3303, 0, 0.2535], ["O", "1a", 0, 0, 0]], "relaxed_in": "r²SCAN", "starting_structure": "a calculated one, made by putting other elements into a structure from the Materials Project or the Crystallography Open Database and relaxing it with the learned potential PET-OMat", "slab": {"atoms": 35, "thickness_A": 12.4, "surface_cell": {"a": 7.67, "b": 7.67, "gamma": 79.3}}}, "ground_state": {"method": "r²SCAN", "program": "dft", "energy_above_hull_meV_per_atom": 15, "magnetic_order": "none"}, "notes_on_the_results": {"notes": ["The remaining notes are on the crystal's structure and ground state.", "The crystal lies 15 meV per atom above another structure of this formula, one built by analogy with a form of Ti₆O, in space group P-31c."]}, "run_times": {"this_property": ["The learned potential PET-OMat, first guess at the structure, which DFT may not use (7 atoms): 10 s on 4 vCPUs (AMD EPYC).", "The learned potential PET-OMat, screening and relaxations of candidate slabs, 3 runs (at most 112 atoms): from 39 s (1 face) to 3.3 min (13 faces) on 16 vCPUs (AMD EPYC), summing to 4.7 min.", "r²SCAN relaxation in a fixed cell, 2 runs (cell with vacuum): 28 s (35 atoms, 25 k-points, 5 steps) and 44 s (42 atoms, 28 k-points, 7 steps) on 16 vCPUs (AMD EPYC).", "r²SCAN relaxation in a fixed cell, 2 runs (21 atoms, 49 k-points, cell with vacuum): 1.7 min (5 steps) and 2.3 min (6 steps) on 4 vCPUs (Intel Xeon Platinum 8488C).", "r²SCAN single point, 8 runs: from 23 s (7 atoms, 1,300 k-points) to 3.9 min (42 atoms, 60 k-points, cell with vacuum) on 4 vCPUs, summing to 13 min.", "Together these used 2.7 vCPU-hours.", "These runs were for 4 cuts of its faces together."]}}